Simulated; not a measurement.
{"formula": "ZnGa2SiAs4", "space_group": "I-42m", "property": "Seebeck coefficient against doping and temperature", "of": {"carriers": "holes"}, "method": {"name": "Boltzmann equation at a constant relaxation time, on HSE06's bands with spin–orbit coupling, as our own script fitted them to its levels and r²SCAN's", "program": "The DFT code and BoltzTraP2 26.3.1"}, "notes": ["BoltzTraP2 interpolated the bands from 283 k-points that symmetry leaves distinct, and misses further points near the edges by about 1 meV.", "Each mass is that of one parabolic band with as many holes and the same conductivity or Seebeck coefficient.", "The values without an axis are for grains of all orientations side by side.", "While one sign of carrier conducts, the coefficient depends on how the relaxation time changes with energy, and not on its length. The second set of values has scattering in proportion to the density of states, which in doped crystals missed measurements by more, nearly always falling short, and sometimes had the wrong sign.", "Doping only moves the Fermi level in the static crystal's bands, which is crude at 10²¹ per cm³. Phonon drag and polarons are left out, and whether the crystal can be so doped or so heated isn't calculated.", "The remaining notes are on the crystal's structure and ground state.", "The gap in r²SCAN is typically 20 to 30% too narrow, by our tests."], "caution": "Some of these results are doubtful; see the notes after them.", "structure": {"cell": {"a": 5.637, "c": 11.126}, "sites": [["Zn", "2a", 0, 0, 0], ["Ga", "4d", 0, 0.5, 0.25], ["Si", "2b", 0, 0, 0.5], ["As", "8i", 0.2435, 0.2435, 0.3781]], "relaxed_in": "r²SCAN", "starting_structure": "a calculated one from the Alexandria database"}, "values": {"net_doping_per_cm3": [1e+18, 1e+19, 1e+20, 1e+21], "seebeck_coefficient_microvolt_per_K": {"300 K": [433, 248, 106, 39], "600 K": [558, 363, 188, 75], "900 K": [632, 435, 249, 108]}, "seebeck_coefficient_with_scattering_by_density_of_states_microvolt_per_K": {"300 K": [322, 155, 53, 16], "600 K": [456, 265, 111, 32], "900 K": [532, 337, 161, 49]}, "seebeck_coefficient_by_axis_microvolt_per_K": {"a": {"300 K": [440, 252, 105, 39], "600 K": [558, 363, 188, 75], "900 K": [632, 435, 249, 108]}, "c": {"300 K": [421, 242, 108, 39], "600 K": [558, 363, 190, 75], "900 K": [633, 436, 250, 108]}}, "conductivity_over_relaxation_time_1e18_per_ohm_m_s": {"300 K": [0.067, 0.66, 6.1, 53], "600 K": [0.061, 0.61, 5.9, 53], "900 K": [0.058, 0.58, 5.7, 51]}, "conductivity_over_relaxation_time_by_axis_1e18_per_ohm_m_s": {"a": {"300 K": [0.064, 0.64, 6.0, 52], "600 K": [0.06, 0.6, 5.7, 51], "900 K": [0.056, 0.56, 5.5, 50]}, "c": {"300 K": [0.073, 0.69, 6.3, 56], "600 K": [0.064, 0.64, 6.1, 55], "900 K": [0.061, 0.61, 5.9, 54]}}, "undoped_seebeck_coefficient_microvolt_per_K": {"900 K": -395}, "undoped_seebeck_coefficient_with_scattering_by_density_of_states_microvolt_per_K": {"900 K": -667}, "undoped_seebeck_coefficient_by_axis_microvolt_per_K": {"a": {"900 K": -441}, "c": {"900 K": -291}}, "undoped_conductivity_over_relaxation_time_1e18_per_ohm_m_s": {"900 K": 0.00033}, "undoped_conductivity_over_relaxation_time_by_axis_1e18_per_ohm_m_s": {"a": {"900 K": 0.00035}, "c": {"900 K": 0.00031}}, "undoped_carriers_of_each_sign_per_cm3": {"900 K": 1800000000000000.0}, "fermi_level_below_the_valence_band_top_eV": {"300 K": [-0.05, 0.01, 0.12, 0.37], "600 K": [-0.18, -0.06, 0.09, 0.36], "900 K": [-0.34, -0.16, 0.04, 0.34]}, "conductivity_mass_in_electron_masses": {"300 K": [0.42, 0.43, 0.46, 0.53], "600 K": [0.46, 0.46, 0.48, 0.54], "900 K": [0.49, 0.49, 0.5, 0.55]}, "seebeck_mass_in_electron_masses": {"300 K": [0.62, 0.67, 0.83, 1.3], "600 K": [0.83, 0.84, 0.94, 1.3], "900 K": [0.98, 0.98, 1.0, 1.3]}, "highest_power_factor_over_relaxation_time_1e10_W_per_m_K2_s": {"300 K": 8.1, "600 K": 30, "900 K": 59}, "doping_at_that_power_factor_per_cm3": {"300 K": 1e+21, "600 K": 1e+21, "900 K": 1e+21}, "seebeck_coefficient_at_that_power_factor_microvolt_per_K": {"300 K": 39, "600 K": 75, "900 K": 108}, "with_a_coefficient_of_at_least_100_microvolt_per_K": {"highest_power_factor_over_relaxation_time_1e10_W_per_m_K2_s": {"300 K": 6.9, "600 K": 29}, "doping_at_that_power_factor_per_cm3": {"300 K": 1e+20, "600 K": 5e+20}, "seebeck_coefficient_at_that_power_factor_microvolt_per_K": {"300 K": 101, "600 K": 100}}, "gap_of_these_bands_eV": 1.6}, "ground_state": {"method": "r²SCAN", "program": "dft", "energy_above_hull_meV_per_atom": 1, "magnetic_order": "none"}, "notes_on_the_results": {"notes": ["The bands are r²SCAN's, corrected by a fit to HSE06's own levels at 37 k-points. Near the edges the fit misses a point that is left out of it by about 4 meV, on average.", "The bands have a gap of 1.60 eV, against a gap of 1.20 eV in r²SCAN with spin–orbit coupling.", "Within 0.3 eV of their top, the valence bands have maxima at Γ (one valley) and at Γ (one valley, 0.04 eV lower).", "The undoped values hang on the gap, and the coefficient above all on the assumption that electrons and holes have the same relaxation time. At 900 K they hold only for a perfect crystal, since a real one's defects can outnumber so few carriers. At 900 K the coefficient can be tens of μV/K off, since the sums count no state over 18 kT from the Fermi level. At 300 and 600 K the gap is too wide for the sums to give them.", "The highest power factor is sought among the dopings of 10¹⁷ to 10²¹ per cm³ that give the coefficient the carriers' own sign, and leave the Fermi level within 0.5 eV of the gap. At 300, 600 and 900 K it is still rising at one of those limits. At 300 and 600 K its coefficient is under 100 μV/K in size, so the carriers' own conduction of heat would leave a poor thermoelectric."], "on_the_method": {"known_error": "In our only tests with gaps over 1 eV in r²SCAN, on three oxides and TiCoSb, whose gaps reach 2.2 eV, it fell short of all 14 measured coefficients, typically by a third."}}, "run_times": {"this_property": ["r²SCAN+SOC single point with band energies, 4 runs (8 atoms, 75 k-points): from 13 s (bands at 30 k-points) to 36 s (bands at 114 k-points) on 16 vCPUs (AMD EPYC), summing to 1.7 min.", "r²SCAN+SOC single point with band energies, 3 runs (8 atoms, 75 k-points): from 21 s (bands at 3 k-points) to 26 s (bands at 6 k-points) on 4 vCPUs (AMD EPYC), summing to 72 s.", "Gaussian-process model of a hybrid's correction to the bands, 3 runs: 1 s each on 4 vCPUs (AMD EPYC), summing to 3 s.", "HSE06+SOC single point with band energies, 2 runs (8 atoms, 3×3×3 k-mesh, light settings): 2.4 min (bands at 13 k-points) and 3.0 min (bands at 18 k-points) on 16 vCPUs (AMD EPYC).", "BoltzTraP2, band interpolation and Boltzmann transport (8 atoms, 16 bands, 283 irreducible k-points): 11 s on 4 vCPUs (AMD EPYC).", "BoltzTraP2, band interpolation and search for valleys (8 atoms, 16 bands, 283 irreducible k-points): 10 s on 4 vCPUs (AMD EPYC).", "Together these used 2.0 vCPU-hours."]}}